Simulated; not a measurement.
{"formula": "Sc2Ga8Al", "space_group": "P4/mmm", "property": "orbital make-up of the electronic states", "method": {"name": "r²SCAN, with Löwdin's projections of the states", "program": "our DFT code", "known_error": "In our tests on 61 crystals, our DFT code and VASP agreed within 0.05 eV on a centre and 1 point on a share nine times in ten, but another choice of orbitals often changes a share by 10 to 60% of itself, and typically moves a centre by 0.1 eV, or by 0.3 for an early metal's d and 0.7 for a metal's p."}, "notes": ["Our DFT code projects the states on free atoms' orbitals, made orthogonal by Löwdin's method, and our own script averages over energy, so counts and shares are approximate.", "A shell's centre is the mean energy of the middle 80% of its filled states, over all its element's atoms, and its marks are the means around their 10% and 90% points. Its count includes its share of the bonds, so a formally empty shell has one too.", "Energies are from the Fermi level, and states are counted down to −17 eV. A shell may have gaps between its marks, so its centre is a mean and needn't be a level. Weight in a distant band can pull a mark far out, and the centre too.", "Densities of states are of both spins, and are converged to about 5%, except beside narrow peaks and in dips. Those at the Fermi level are averaged over about 0.1 eV, so beside a steep edge they take in its tail.", "The rest of the states lies in shells that aren't named, such as most elements' outer s, or in no orbital, as between the atoms. Most metals' empty p shells aren't projected on, so their neighbours' counts and shares take in part of that weight.", "The d shell of Sc is wide enough to take in part of the neighbours' states, so its weight in the filled states and at the Fermi level can be too high."], "values": {"filled_shells": {"Sc 3d": {"electrons_per_atom": 2.1, "centre_eV": -2.25, "lower_mark_eV": -6.3, "upper_mark_eV": -0.4}, "Ga 4s": {"electrons_per_atom": 1.1, "centre_eV": -6.22, "lower_mark_eV": -10.0, "upper_mark_eV": -1.8}, "Ga 4p": {"electrons_per_atom": 2.0, "centre_eV": -3.75, "lower_mark_eV": -8.7, "upper_mark_eV": -0.8}, "Al 3p": {"electrons_per_atom": 1.9, "centre_eV": -4.72, "lower_mark_eV": -9.2, "upper_mark_eV": -1.2}}, "states_at_the_fermi_level_per_eV_per_atom": 0.29, "mean_states_per_eV_per_atom_in_ranges_from_the_fermi_level": {"−1.5 to 0 eV": 0.4, "−0.3 to 0 eV": 0.3, "0 to 0.3 eV": 0.32, "0 to 1.5 eV": 0.42}, "shares_at_the_fermi_level_percent": {"Ga 4p": 48, "Sc 3d": 29, "Ga 4s": 14, "Al 3p": 3, "the rest": 5}, "states_at_the_fermi_level_per_eV_per_atom_of_its_element": {"Sc 3d": 0.47, "Ga 4s": 0.058, "Ga 4p": 0.19, "Al 3p": 0.11}}, "structure": {"cell": {"a": 4.02, "c": 11.955}, "sites": [["Sc", "2g", 0, 0, 0.3303], ["Ga", "2e", 0, 0.5, 0.5], ["Ga", "2h", 0.5, 0.5, 0.3239], ["Ga", "4i", 0, 0.5, 0.1473], ["Al", "1a", 0, 0, 0]], "relaxed_in": "r²SCAN", "starting_structure": "a calculated one from the Alexandria database"}, "ground_state": {"method": "r²SCAN", "program": "our DFT code", "energy_above_hull_meV_per_atom": 62, "magnetic_order": "none"}, "notes_on_the_results": {"notes": ["Within 1.5 eV of the Fermi level the density of states, per eV and atom and averaged over about 0.1 eV, is highest (0.49) at +0.95 eV. Within 1.5 eV of the Fermi level it is lowest (0.29) at the Fermi level."]}, "run_times": {"this_property": ["Our DFT code, r²SCAN single point with density of states (11 atoms, 243 k-points, 1,536-point k-mesh for the density of states): 16 s on 16 vCPUs (AMD EPYC)."]}}